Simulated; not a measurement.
{"formula": "ThOs2Ge2", "space_group": "I4/mmm", "property": "Bader charges", "method": {"name": "r²SCAN, with Bader's analysis of the density", "program": "our DFT code", "known_error": "In our tests on over 100 crystals, our DFT code's and VASP's mean charges of an element differed by 0.01 e in the median, and by about 0.3 e at most, in perchlorates, where our DFT code's match a calculation with all the electrons."}, "notes": ["A Bader charge is not an oxidation state: in a salt it's usually smaller, and in an alloy it also counts how the atoms share the space.", "Our own script averages the atoms' charges, and gives any maximum of the density on a bond between two like atoms of a non-metal or metalloid to those atoms.", "Electrons between the atoms, as in an electride, count as an atom's unless the density has a maximum there.", "The values leave out spin–orbit coupling."], "structure": {"cell": {"a": 4.305, "c": 9.925}, "sites": [["Th", "2a", 0, 0, 0], ["Os", "4d", 0, 0.5, 0.25], ["Ge", "4e", 0, 0, 0.3699]], "relaxed_in": "r²SCAN", "starting_structure": "a calculated one from the Materials Project"}, "values": {"mean_charges_e": {"Th": 1.91, "Os": -0.89, "Ge": -0.06}, "mean_basin_volumes_Å3": {"Th": 21.3, "Os": 20.1, "Ge": 15.2}}, "ground_state": {"method": "r²SCAN", "program": "our DFT code", "energy_above_hull_meV_per_atom": 11, "magnetic_order": "none"}, "run_times": {"this_property": ["Our DFT code, r²SCAN single point with Bader charges (5 atoms, 972 k-points): 22 s on 4 vCPUs (AMD EPYC)."]}}